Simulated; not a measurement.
{"formula": "FeBPO4(OH)2", "space_group": "P3_221", "property": "a calculation that gave no result", "of": {"calculation": "Bader's analysis"}, "method": {"name": "Bader's analysis, for the crystal as relaxed in r²SCAN+U (U = 2.5 eV on Fe)", "program": "dft"}, "notes": ["The remaining notes are on the crystal's structure and ground state.", "In our tests on oxides, the gap in r²SCAN with a U missed measured ones by 0.5 eV on average, and was about as often too wide as too narrow.", "r²SCAN+U can choose the wrong magnetic order, or give one to a crystal that really has none."], "caution": "The crystal's structure or ground state is in some doubt; see the notes after the results.", "structure": {"cell": {"a": 7.461, "c": 12.905}, "sites": [["Fe", "3a", 0.1298, 0, "2/3"], ["Fe", "3b", 0.2472, 0, "1/6"], ["H", "6c", 0.0213, 0.6219, 0.7275], ["H", "6c", 0.2832, 0.5872, 0.9249], ["B", "6c", 0.246, 0.5531, 0.4596], ["P", "6c", 0.0822, 0.328, 0.0982], ["O", "6c", 0.0229, 0.224, 0.665], ["O", "6c", 0.0518, 0.4606, 0.5176], ["O", "6c", 0.0769, 0.8678, 0.5113], ["O", "6c", 0.1534, 0.7486, 0.7219], ["O", "6c", 0.2066, 0.5735, 0.8614], ["O", "6c", 0.2462, 0.719, 0.3949]], "relaxed_in": "r²SCAN+U (U = 2.5 eV on Fe)", "starting_structure": "a measured one from the Crystallography Open Database"}, "ground_state": {"method": "r²SCAN+U", "program": "dft", "energy_above_hull_meV_per_atom": 0, "magnetic_order": "ferromagnetic", "kind_of_order_is_decided_in_this_method": false}, "notes_on_the_results": {"notes": ["The DFT code has no result, since this run didn't finish.", "The remaining notes are on the crystal's structure and ground state.", "The magnetic order is undecided, since the lowest states are too close to rank with confidence."]}, "run_times": {"this_calculation": ["r²SCAN+U single point with Bader charges, stopped by an error, 3 runs (66 atoms, 72 k-points, spin-polarised): 2.4 to 8.2 min each on 16 vCPUs (AMD EPYC), summing to 14 min."]}}